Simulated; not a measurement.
{"formula": "TlAgCa2Cl6", "space_group": "R3", "property": "refractive index and optical absorption", "method": {"name": "r²SCAN+rVV10 by independent particles, moved to HSE06's gap, without excitons, local fields, phonons or spin–orbit coupling", "program": "dft", "known_error": "In our tests on 54 crystals with direct gaps over 1.2 eV, it missed the refractive index measured below the gap by 3% on average, while Abbe numbers were about a quarter too high, and absorption near the edge was often only half the measured."}, "notes": ["If p, d or f levels of Tl form a band edge, spin–orbit coupling mixes them, which can brighten a weak or forbidden transition, though not one that parity forbids.", "The onsets share the error of HSE06's gap. In our tests on ten halides of Tl or Pb, HSE06 without spin–orbit coupling missed the measured gap by 0.3 eV on average, either way.", "In our tests on five halides of Tl or Pb, HSE06's gap with the coupling was 0.4 to 1.0 eV narrower than the measured one.", "Coordinates of k are in the reciprocal axes of the conventional cell.", "The remaining notes are on the crystal's structure and ground state.", "r²SCAN+rVV10 puts Cu's and Ag's filled d levels too high, so such a compound's gap is typically 1 to 2 eV too narrow, and can close.", "With spin–orbit coupling a gap in r²SCAN+rVV10 is usually too narrow, so it needn't be nearer the real one than the gap without."], "caution": "Some of these results are doubtful; see the notes after them.", "structure": {"cell": {"a": 7.149, "c": 18.531}, "sites": [["Tl", "3a", 0, 0, 0], ["Ag", "3a", 0, 0, 0.4759], ["Ca", "3a", 0, 0, 0.27], ["Ca", "3a", 0, 0, 0.78], ["Cl", "9b", 0.0091, 0.3589, 0.5305], ["Cl", "9b", 0.0136, 0.589, 0.0324]], "relaxed_in": "r²SCAN+rVV10", "starting_structure": "a calculated one from the Alexandria database"}, "values": {"refractive_index_at_long_wavelengths": 1.81, "electronic_permittivity": 3.26, "refractive_index_at_589_nm": 1.84, "refractive_index_at_589_nm_by_polarisation": {"across c": 1.85, "along c": 1.82}, "birefringence_at_long_wavelengths": 0.028, "birefringence_at_589_nm": 0.03, "abbe_number": 33, "onset_of_direct_absorption_at_1_per_μm_eV": 5.0, "onset_above_band_gap_eV": 0.04, "onset_of_direct_absorption_at_10_per_μm_eV": 5.45, "direct_absorption_at_589_nm_per_μm": 0, "efficiency_of_an_ideal_solar_cell_0.5_μm_thick_by_direct_absorption_percent": 0.0}, "ground_state": {"method": "r²SCAN+rVV10", "program": "dft", "energy_above_hull_meV_per_atom": 46, "magnetic_order": "none"}, "notes_on_the_results": {"notes": ["Every transition is moved up by 0.77 eV, which makes the least direct gap 4.99 eV, as in HSE06. The band gap in HSE06 is 4.96 eV, and without phonons nothing is absorbed between the two.", "The transition across r²SCAN+rVV10's least direct gap, at a point near k = (0.05, 0.02, 1.5), is weak: its Kane energy 2|p|²/m is 0.36 eV, as a mean over polarisations (0.17 across c and 0.72 along c). The first transition at that point whose mean Kane energy is 1 eV or more lies 1.41 eV higher.", "The polarisations' onsets lie close together: their spread, from where one reaches 1 per μm to where all do, is 0.04 eV.", "Up to 12 eV, the mean ε₂, smoothed by 0.1 eV, has peaks of 4.3 at 8.3 eV and 3.6 at 9.6 eV.", "Spin–orbit coupling, which is left out, narrows the least direct gap by 0.18 eV, and may move the onsets by as much."]}, "run_times": {"this_property": ["HSE06 single point with band energies (10 atoms, 25 k-points, bands at 6 k-points): 33 s on 16 vCPUs (Intel Xeon).", "r²SCAN+rVV10 single point with independent-particle optics (10 atoms, 4×4×4 k-mesh, 107 bands, k·p interpolation between the k-points): 66 s on 4 vCPUs (Intel Xeon).", "r²SCAN+rVV10 single point with independent-particle optics (10 atoms, 4×4×4 k-mesh, 1 k-point for the optics, 35 empty bands): 58 s on 4 vCPUs (Intel Xeon).", "Together these used 17 vCPU-minutes."]}}